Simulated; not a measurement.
{"reaction": "VMe4 + H2O → VMe3(OH) + CH4", "what": "Exchange of Me in tetramethylvanadium with H2O, in the gas", "ligands": {"Me": "methyl", "OH": "hydroxo"}, "about": "Each species is calculated as one uncharged molecule in vacuum, in its lowest form found, whatever its form in a real solid, liquid or vapour. Molecules are chosen to fill series, and some have never been made.", "series": ["Exchange of Me in MMe4 with H2O, in the gas", "Exchange of X in VX4 with H2O, in the gas"], "method": {"program": "The DFT code, in Gaussian basis sets, with all electrons and scalar relativity (X2C).", "structures": "Shapes, conformers and spins were searched with the learned potential OrbMol-v2. The lowest few of each spin were then relaxed in PBE0-D3(BJ), which also gave the harmonic vibrations. That used x2c-TZVPPall on C and H, and the energies' basis on other atoms.", "energies": "Single points on those structures, each with a search for lower electronic states, in x2c-TZVPPall (quadruple zeta from K on) with added diffuse functions, and with no counterpoise correction. Open shells are unrestricted, and so is a singlet where that lowers it. Each species has the spin that is lowest in ωB97M-V, which is the main method. ωB97M(2) is a double hybrid. Its second-order term can fail badly for a partly filled d shell, above all in the first row.", "CCSD(T)": "On restricted Hartree–Fock orbitals, in x2c-TZVPPall, plus MP2's change on going to x2c-QZVPPall with added diffuse functions. Hf to Hg instead have cc-pwCVTZ-PP and cc-pwCVQZ-PP, with core potentials. The valence is correlated, with any shells just under it, and the rest is frozen. It isn't extrapolated to a complete basis.", "thermal_terms": "An ideal gas at 1 bar, of rigid rotors with PBE0-D3(BJ)'s unscaled harmonic vibrations. The entropy of modes under about 100 cm⁻¹ is damped by Grimme's formula. Only one conformer counts, so entropies and free energies of floppy molecules are rough. All the methods share these terms, and the spin–orbit shift.", "charges_and_bond_orders": "Intrinsic charges and spin populations come from the DFT code's own form of intrinsic atomic orbitals, and bond orders are Wiberg–Mayer indices in similar orbitals.", "spin_orbit_coupling": "Only degenerate radicals' first-order lowering is counted, from their PBE0 orbitals, or for a free atom from the DFT code's built-in PBE atom."}, "check_against_measurements": "This reaction counts as unchecked, as the check had too few cases like it. On 30 measured exchange enthalpies (nearly all the mean, per ligand, of replacing all of a centre's halides, methyls or hydrides with HF or water), ωB97M-V is off by a mean of 5 kJ/mol (11%), and passes the marks that were set beforehand.", "check_of_the_search": "Of 139 random reactions that were searched again, with 2.5 times the effort and other random starts, 0 of 263 species and 2 of 32 saddles came out over 4 kJ/mol lower. The largest fall in a barrier was 41 kJ/mol (13%). The reaction enthalpies moved by a mean of 0.1 kJ/mol (0.04%). That leaves out 1 whose repeat hadn't ended.", "products_less_reactants": {"enthalpy_at_298_K_kJ_per_mol": {"ωB97M-V": -155.8, "PBE0-D3(BJ)": -153.3, "r²SCAN-D4": -161.9, "ωB97M(2)": -161.1, "CCSD(T)": -158.2}, "agreement": "The 5 values agree on its sign. They span 9 kJ/mol, or 6% of ωB97M-V's.", "its_parts_kJ_per_mol": {"ωB97M-V electronic energy": -160.7, "spin–orbit shift": 0.0, "PBE0-D3(BJ) zero-point energy": 7.4, "heating to 298 K": -2.5}, "PBE0-D3(BJ)_entropy_at_298_K_J_per_mol_K": 1, "ωB97M-V_Gibbs_energy_at_1_bar_kJ_per_mol": {"298 K": -156, "500 K": -156, "700 K": -156}, "D3(BJ)_dispersion's_part_of_PBE0's_value_kJ_per_mol": 3.2}, "barrier": {"path": "One step, in the reactant's spin, in which one molecule of the co-reactant binds to the centre, and passes a hydrogen to the leaving ligand's donor atom. No other mechanism was searched, and one may be faster. Any complex of the two reactants isn't calculated here. Where a Lewis acid meets a base such as NH3 or H2O, the barrier from their complex can be higher by 100 kJ/mol or more.", "search": "It's the lowest found in 16 tries with the learned potential OrbMol-v2, refined in PBE0-D3(BJ). Only the potential's own saddle, which lies close by, was followed downhill to both sides.", "check_against_measurements": "This kind of step is unchecked, as the check had no such case. A check on 9 measured activation energies (of β-hydride elimination from alkyls of B, Al and Ga, and of the decay of SiH4, Si2H6 and GeH4) missed its marks, as only 5 gave a saddle in PBE0. With ωB97M-V added for such saddles, 9 of the same cases give one, and ωB97M-V is off by a mean of 10 kJ/mol (6.3%), and most on Si2H6, whose saddle lies under its products. Its changes between like molecules are 83% off, and too few are clear for a verdict.", "from_the_separate_reactants_to_the_saddle_without_tunnelling": {"enthalpy_at_298_K_kJ_per_mol": {"ωB97M-V": 31.1, "PBE0-D3(BJ)": 22.0, "r²SCAN-D4": 12.8, "ωB97M(2)": 23.6, "CCSD(T)": 23.2}, "agreement": "The 5 values agree on its sign. They span 18 kJ/mol, or 59% of ωB97M-V's.", "its_parts_kJ_per_mol": {"ωB97M-V electronic energy": 33.5, "spin–orbit shift": 0.0, "PBE0-D3(BJ) zero-point energy": 5.4, "heating to 298 K": -7.7}, "PBE0-D3(BJ)_entropy_at_298_K_J_per_mol_K": -156, "ωB97M-V_Gibbs_energy_at_1_bar_kJ_per_mol": {"298 K": 78, "500 K": 109, "700 K": 141}, "D3(BJ)_dispersion's_part_of_PBE0's_value_kJ_per_mol": -9.4}, "saddle_in_PBE0-D3(BJ)": {"imaginary_wavenumber_cm⁻¹": 1127, "breaking": [{"bond": "O–H", "length_Å": 1.171, "order": 0.44}, {"bond": "V–C", "length_Å": 2.242, "order": 0.46}], "forming": [{"bond": "C–H", "length_Å": 1.428, "order": 0.37}, {"bond": "V–O", "length_Å": 2.026, "order": 0.45}], "moving_hydrogen's_intrinsic_charge_e": 0.31, "centre's_intrinsic_charge_e": 1.36, "atoms_Å": "V 0.000 0.000 0.000; C 0.422 1.014 -1.717; H 0.361 0.325 -2.565; H 1.419 1.462 -1.707; H -0.329 1.796 -1.866; C -0.111 1.448 1.371; H -0.981 2.074 1.150; H -0.240 0.967 2.345; H 0.792 2.063 1.372; C -1.858 -0.450 -0.710; H -2.487 -0.932 0.043; H -1.775 -1.102 -1.586; H -2.329 0.482 -1.038; C 2.052 -0.881 -0.205; H 2.619 -1.672 0.301; H 2.420 0.062 0.214; H 2.294 -0.910 -1.266; O -0.082 -1.861 0.797; H 0.941 -1.641 0.274; H -0.679 -2.471 0.359"}}, "rates": {"method": "Transition-state theory for this one path, with no tunnelling or recrossing, for a free precursor molecule in 100 Pa of the co-reactant. It's capped where the step or its reverse would outrun the collisions of hard spheres 5 Å across. Where the two bind by over about 90 kJ/mol, most of the precursor can be held as their complex, and reacts more slowly than this. It's the forward rate alone, in the high-pressure limit, so a small molecule at a reactor's pressure can be far slower, and a surface far faster. The rates aren't checked against measurements, and an error of 10 kJ/mol changes one 8-fold at 300 °C. The methods share their entropies, whose error can be tenfold too, and isn't in the spread.", "200 °C": {"log10_of_the_rate_per_s": {"ωB97M-V": -1.6, "PBE0-D3(BJ)": -0.6, "r²SCAN-D4": 0.4, "ωB97M(2)": -0.8, "CCSD(T)": -0.7}, "spread_across_methods_in_powers_of_ten": 2.0, "in_ωB97M-V": {"set_by": "the saddle", "ΔH_kJ_per_mol": 30, "log10_of_the_prefactor_of_exp(−ΔH/RT)_per_s": 1.7}}, "300 °C": {"log10_of_the_rate_per_s": {"ωB97M-V": -0.9, "PBE0-D3(BJ)": -0.1, "r²SCAN-D4": 0.7, "ωB97M(2)": -0.3, "CCSD(T)": -0.2}, "spread_across_methods_in_powers_of_ten": 1.7, "in_ωB97M-V": {"set_by": "the saddle", "ΔH_kJ_per_mol": 30, "log10_of_the_prefactor_of_exp(−ΔH/RT)_per_s": 1.8}}, "400 °C": {"log10_of_the_rate_per_s": {"ωB97M-V": -0.5, "PBE0-D3(BJ)": 0.2, "r²SCAN-D4": 1.0, "ωB97M(2)": 0.1, "CCSD(T)": 0.1}, "spread_across_methods_in_powers_of_ten": 1.4, "in_ωB97M-V": {"set_by": "the saddle", "ΔH_kJ_per_mol": 31, "log10_of_the_prefactor_of_exp(−ΔH/RT)_per_s": 1.9}}}, "species": [{"species": "VMe4", "name": "tetramethylvanadium", "formula": "C4H12V", "spin": "doublet", "⟨S²⟩_in_ωB97M-V": 0.766, "starts_relaxed": {"by the learned potential": 16, "by DFT, until clearly higher": 1}, "in_PBE0-D3(BJ)": {"bonds_to_the_centre": [{"ligand": "Me", "count": 4, "distances_Å": {"V–C": 2.007}, "bond_order": 0.9, "relaxed_force_constant_N_per_m": 205, "ligand's_intrinsic_charge_e": -0.34}], "angles_degrees": {"C–V–C": [106, 111]}, "centre's_charge_e": {"intrinsic": 1.34, "Bader": 1.74}, "centre's_intrinsic_spin_population": 1.16, "dipole_moment_D": 0.0, "highest_filled_level_eV": -6.35, "orbital_gap_eV": 4.24, "zero_point_energy_kJ_per_mol": 359.5, "entropy_at_298_K_J_per_mol_K": 414, "strongest_harmonic_infrared_bands_[cm⁻¹,km/mol]": [[604, 198], [634, 85], [1421, 34], [3098, 31], [3124, 27]], "atoms_Å": "V 0.000 0.000 0.000; C 0.180 1.352 -1.472; H 0.313 0.892 -2.455; H 1.094 1.905 -1.217; H -0.656 2.057 -1.508; C -0.131 0.892 1.793; H -1.018 1.533 1.706; H -0.290 0.182 2.609; H 0.735 1.520 2.016; C -1.661 -1.047 -0.411; H -1.730 -1.774 0.410; H -1.593 -1.593 -1.356; H -2.563 -0.430 -0.408; C 1.610 -1.195 0.094; H 1.513 -1.982 0.847; H 2.539 -0.643 0.257; H 1.649 -1.663 -0.900"}}, {"species": "H2O", "name": "water", "formula": "H2O", "smiles": "O", "spin": "singlet"}, {"species": "VMe3(OH)", "name": "hydroxotrimethylvanadium", "formula": "C3H10OV", "spin": "doublet", "⟨S²⟩_in_ωB97M-V": 0.763, "starts_relaxed": {"by the learned potential": 24, "by DFT, until clearly higher": 1}, "in_PBE0-D3(BJ)": {"bonds_to_the_centre": [{"ligand": "Me", "count": 3, "distances_Å": {"V–C": 2.011}, "bond_order": 0.9, "relaxed_force_constant_N_per_m": 207, "ligand's_intrinsic_charge_e": -0.33}, {"ligand": "OH", "count": 1, "distances_Å": {"V–O": 1.765}, "bond_order": 1.0, "relaxed_force_constant_N_per_m": 394, "ligand's_intrinsic_charge_e": -0.39}], "angles_degrees": {"C–V–C": [105, 106, 109], "C–V–O": [106, 114, 117]}, "centre's_charge_e": {"intrinsic": 1.38, "Bader": 1.83}, "centre's_intrinsic_spin_population": 1.12, "dipole_moment_D": 1.05, "highest_filled_level_eV": -6.42, "orbital_gap_eV": 4.36, "zero_point_energy_kJ_per_mol": 306.1, "entropy_at_298_K_J_per_mol_K": 417, "strongest_harmonic_infrared_bands_[cm⁻¹,km/mol]": [[280, 74], [620, 88], [632, 159], [780, 187], [3889, 120]], "atoms_Å": "V 0.000 0.000 0.000; C -1.762 0.496 -0.834; H -2.583 0.469 -0.114; H -2.012 -0.127 -1.697; H -1.621 1.529 -1.176; C 0.489 1.392 1.359; H -0.254 1.303 2.160; H 0.440 2.399 0.936; H 1.483 1.216 1.778; C 1.350 0.183 -1.479; H 2.367 -0.018 -1.130; H 1.087 -0.559 -2.243; H 1.311 1.176 -1.936; O -0.226 -1.611 0.686; H -0.131 -2.430 0.195"}}, {"species": "CH4", "name": "methane", "formula": "CH4", "smiles": "C", "spin": "singlet"}], "run_times": ["search over shapes, conformers and spins, with the learned potential OrbMol-v2, 4 runs (3 to 17 atoms): 13 to 57 s each on 4 vCPUs (AMD EPYC).", "PBE0-D3(BJ) relaxations and vibrations, in the DFT code (17 atoms): 223 s on 8 vCPUs (AMD EPYC).", "single points in four functionals, with PBE0's charges and bond orders, in the DFT code, 2 runs (17 to 20 atoms): 272 to 274 s each on 8 vCPUs (AMD EPYC).", "PBE0-D3(BJ) relaxations and vibrations, in the DFT code, 3 runs (3 to 15 atoms): 7 to 215 s each on 4 vCPUs (AMD EPYC).", "single points in four functionals, with PBE0's charges and bond orders, in the DFT code, 3 runs (3 to 15 atoms): 13 to 419 s each on 4 vCPUs (AMD EPYC).", "CCSD(T) in a triple-zeta basis, and MP2 in a quadruple-zeta one, in the DFT code, 2 runs (15 to 17 atoms): 792 to 1,471 s each on 16 vCPUs (AMD EPYC).", "CCSD(T) in a triple-zeta basis, and MP2 in a quadruple-zeta one, in the DFT code, 2 runs (3 to 5 atoms): 3 to 5 s each on 4 vCPUs (AMD EPYC).", "search for the saddle point, with the learned potential OrbMol-v2 (20 atoms): 227 s on 4 vCPUs (AMD EPYC).", "PBE0-D3(BJ) saddle search and vibrations, in the DFT code (20 atoms): 213 s on 8 vCPUs (AMD EPYC).", "CCSD(T) in a triple-zeta basis, and MP2 in a quadruple-zeta one, in the DFT code, in which at least one calculation stopped for want of memory (20 atoms): 948 s on 16 vCPUs (Intel Xeon).", "CCSD(T) in a triple-zeta basis, and MP2 in a quadruple-zeta one, in the DFT code (20 atoms): 1,158 s on 32 vCPUs (AMD EPYC)."]}